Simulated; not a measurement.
{"formula": "P3N5", "space_group": "C2/c", "property": "phonon spectrum", "method": {"name": "harmonic phonons by finite displacements in r²SCAN", "program": "The DFT code for the forces and phonopy 4.13 for the interpolation, with our own scripts for the force constants and sums", "known_error": "In our tests of r²SCAN on insulators without moments, the highest optical frequency at Γ, without any longitudinal shift, was typically 1.3% from the measured one (91 crystals) and the entropy at 298 K 1.2% (62), with nine in ten within about 6 and 4%, but one soft polar mode was 30% too low."}, "notes": ["The force constants are from frozen waves at 6 distinct wavevectors, on a superlattice that is at least 10 Å across.", "The LO–TO splitting is from Born charges and ε∞ found by perturbation theory with r²SCAN.", "The optical frequencies at Γ are without the shift of the longitudinal modes.", "The sums over the modes are given whether or not the crystal survives to each temperature, and leave out anharmonicity and thermal expansion.", "An instability between the calculated wavevectors could be missed, as could a weak one to a uniform strain.", "The Debye temperature is that of a Debye spectrum with the same mean frequency, and can lie far from the usual one, which rests on the sound waves.", "The dispersion's lines are in the reciprocal axes of the conventional cell, and run from Γ up to the wave that doubles the primitive cell. A point with * is interpolated, which is least sure for the lowest branches, and can make a real mode imaginary. At ζ = 0 the longitudinal modes have their shift for that direction.", "Wavevectors q are in the reciprocal axes of the conventional cell.", "The remaining notes are on the crystal's structure and ground state.", "A measured crystal that otherwise matches it is reported with a distortion to a lower symmetry, which the calculated one lacks.", "The gap in r²SCAN is typically 20 to 30% too narrow, by our tests."], "values": {"has_imaginary_modes": false, "highest_frequency_cm-1": 1537, "optical_frequencies_at_gamma_cm-1": [58, 167, 168, 189, 207, 221, 243, 277, 289, 323, 356, 358, 393, 419, 422, 443, 446, 449, 465, 483, 494, 505, 582, 617, 673, 686, 776, 796, 801, 829, 837, 842, 845, 877, 915, 940, 1029, 1156, 1170, 1310, 1340, 1351, 1401, 1401, 1406], "highest_longitudinal_frequency_at_gamma_cm-1": 1537, "frequencies_at_zone_boundary_cm-1": {"q = (1/2, 1/2, 0)": [50, 109, 137, 146, 170, 182, 188, 199, 247, 305, 324, 333, 347, 364, 366, 393, 402, 418, 433, 436, 442, 456, 474, 507, 558, 565, 601, 653, 669, 740, 754, 801, 808, 812, 850, 886, 946, 951, 987, 991, 1156, 1192, 1309, 1341, 1351, 1403, 1434, 1505], "q = (1/2, 1/2, 1/2)": [70, 128, 143, 149, 158, 186, 193, 212, 250, 259, 320, 339, 349, 358, 372, 384, 412, 419, 426, 438, 451, 466, 484, 491, 560, 572, 588, 652, 687, 742, 748, 782, 806, 832, 853, 906, 908, 942, 963, 1036, 1155, 1185, 1324, 1335, 1359, 1404, 1404, 1522], "q = (1, 0, 1/2)": [76, 76, 162, 162, 211, 211, 276, 276, 297, 297, 339, 339, 348, 348, 370, 370, 405, 405, 424, 424, 452, 452, 491, 491, 548, 548, 626, 626, 689, 689, 758, 758, 794, 794, 891, 891, 970, 970, 1006, 1006, 1171, 1171, 1329, 1329, 1367, 1367, 1482, 1482], "q = (1, 0, 0)": [106, 141, 142, 149, 194, 245, 248, 267, 295, 300, 329, 343, 351, 356, 360, 368, 400, 421, 433, 438, 444, 452, 478, 493, 502, 589, 613, 650, 682, 698, 714, 766, 796, 834, 884, 910, 912, 944, 1025, 1047, 1153, 1177, 1312, 1353, 1361, 1366, 1480, 1481], "q = (0, 0, 1/2)": [112, 112, 128, 128, 149, 149, 156, 156, 208, 208, 258, 258, 375, 375, 388, 388, 409, 409, 432, 432, 469, 469, 492, 492, 555, 555, 650, 650, 723, 723, 806, 806, 821, 821, 873, 873, 890, 890, 1037, 1037, 1163, 1163, 1345, 1345, 1399, 1399, 1412, 1412]}, "dispersion_cm-1": {"(ζ, 0, 0)": {"ζ = 0": [0, 0, 0, 61, 167, 168, 189, 207, 221, 243, 277, 289, 323, 356, 358, 394, 419, 422, 443, 446, 465, 466, 483, 505, 527, 582, 617, 676, 686, 776, 796, 801, 829, 837, 842, 877, 884, 915, 1029, 1044, 1156, 1170, 1311, 1340, 1351, 1401, 1406, 1490], "ζ = 1/2*": [85, 107, 135, 185, 192, 193, 216, 238, 246, 255, 277, 283, 321, 353, 376, 396, 409, 417, 436, 454, 457, 466, 490, 500, 514, 527, 646, 660, 676, 755, 770, 773, 797, 821, 879, 881, 911, 967, 1003, 1044, 1155, 1172, 1309, 1342, 1354, 1397, 1449, 1482], "ζ = 1": [106, 141, 142, 149, 194, 245, 248, 267, 295, 300, 329, 343, 351, 356, 360, 368, 400, 421, 433, 438, 444, 452, 478, 493, 502, 589, 613, 650, 682, 698, 714, 766, 796, 834, 884, 910, 912, 944, 1025, 1047, 1153, 1177, 1312, 1353, 1361, 1366, 1480, 1481]}, "(0, ζ, 0)": {"ζ = 0": [0, 0, 0, 58, 167, 172, 189, 207, 223, 244, 277, 289, 323, 356, 358, 393, 419, 422, 443, 446, 449, 472, 494, 505, 525, 582, 644, 673, 694, 776, 796, 801, 829, 837, 842, 845, 879, 915, 940, 1108, 1156, 1170, 1310, 1340, 1358, 1401, 1401, 1537], "ζ = 1/2*": [63, 118, 144, 145, 192, 216, 218, 234, 250, 273, 285, 308, 326, 352, 371, 378, 393, 426, 435, 438, 448, 472, 481, 499, 559, 600, 604, 638, 682, 707, 757, 797, 812, 832, 860, 907, 913, 941, 945, 1027, 1160, 1187, 1313, 1341, 1375, 1375, 1451, 1499], "ζ = 1": [106, 141, 142, 149, 194, 245, 248, 267, 295, 300, 329, 343, 351, 356, 360, 368, 400, 421, 433, 438, 444, 452, 478, 493, 502, 589, 613, 650, 682, 698, 714, 766, 796, 834, 884, 910, 912, 944, 1025, 1047, 1153, 1177, 1312, 1353, 1361, 1366, 1480, 1481]}, "(0, 0, ζ)": {"ζ = 0": [0, 0, 0, 64, 167, 168, 189, 208, 221, 243, 277, 289, 323, 356, 358, 414, 419, 422, 443, 446, 451, 465, 483, 505, 529, 582, 617, 675, 686, 776, 796, 801, 829, 842, 843, 860, 877, 915, 1029, 1044, 1156, 1170, 1340, 1351, 1399, 1401, 1406, 1415], "ζ = 1/4*": [64, 65, 86, 95, 153, 164, 181, 193, 202, 240, 264, 271, 345, 369, 369, 402, 416, 417, 438, 438, 461, 469, 486, 498, 539, 572, 629, 668, 697, 757, 799, 803, 826, 831, 860, 870, 877, 908, 1032, 1042, 1158, 1168, 1341, 1349, 1399, 1400, 1408, 1414], "ζ = 1/2": [112, 112, 128, 128, 149, 149, 156, 156, 208, 208, 258, 258, 375, 375, 388, 388, 409, 409, 432, 432, 469, 469, 492, 492, 555, 555, 650, 650, 723, 723, 806, 806, 821, 821, 873, 873, 890, 890, 1037, 1037, 1163, 1163, 1345, 1345, 1399, 1399, 1412, 1412]}}, "density_of_states": {"bin_width_cm-1": 100, "percent_of_modes": [3, 10, 10, 11, 16, 5, 6, 6, 8, 6, 2, 4, 0, 8, 4, 1]}, "mean_frequency_cm-1": 640, "mean_frequency_by_element_cm-1": {"P": 593, "N": 669}, "debye_temperature_of_the_mean_frequency_K": 1229, "widest_gap_cm-1": 116, "branch_groups": [{"branches": 40, "range_cm-1": [0, 1108], "kinetic_energy_percent": {"N": 58, "P": 42}}, {"branches": 2, "range_cm-1": [1153, 1192], "kinetic_energy_percent": {"N": 92}}, {"branches": 6, "range_cm-1": [1308, 1537], "kinetic_energy_percent": {"N": 84, "P": 16}}], "zero_point_energy_meV_per_atom": 119.1, "vibrational_free_energy_meV_per_atom": {"50 K": 119, "100 K": 118, "200 K": 114, "298 K": 105, "600 K": 51, "1000 K": -69}, "vibrational_entropy_J_per_K_mol_atoms": {"50 K": 0.5, "100 K": 2.1, "200 K": 6.6, "298 K": 11.2, "600 K": 22.9, "1000 K": 33.9}, "isochoric_heat_capacity_J_per_K_mol_atoms": {"50 K": 1.2, "100 K": 4.0, "200 K": 9.4, "298 K": 13.4, "600 K": 19.9, "1000 K": 22.8}, "isochoric_specific_heat_at_298_K_J_per_g_K": 0.658, "mean_on_site_force_constant_N_per_m": {"P": 827, "N": 527}, "rms_displacement_along_one_axis_at_298_K_Å": {"P": 0.058, "N": 0.09}, "rms_displacement_along_one_axis_at_0_K_Å": {"P": 0.038, "N": 0.057}, "rms_displacement_by_axis_at_298_K_Å": {"P": {"a": 0.054, "b": 0.063, "c": 0.056}, "N": {"a": 0.084, "b": 0.096, "c": 0.09}}}, "measured": ["Measured on P3N5 (phase not stated): heat capacity 36 cal/(mol K), or 18.8 J/(K·mol of atoms) (298 K).", "Measured on P3N5 (phase not stated): heat capacity 36 cal/(mol K) (298 K).", "Measured on P3N5 (phase not stated): heat capacity 149 J/(mol K), or 18.6 J/(K·mol of atoms) (298 K)."], "structure": {"cell": {"a": 8.132, "b": 5.863, "c": 9.182, "beta": 115.73}, "sites": [["P", "4e", 0, 0.4825, 0.25], ["P", "8f", 0.134, 0.204, 0.0551], ["N", "4a", 0, 0, 0], ["N", "8f", 0.1315, 0.3612, 0.1914], ["N", "8f", 0.1448, 0.3554, 0.9001]], "relaxed_in": "r²SCAN", "starting_structure": "a calculated one from the Materials Project"}, "ground_state": {"method": "r²SCAN", "program": "dft", "energy_above_hull_meV_per_atom": 0, "magnetic_order": "none"}, "notes_on_the_results": {"notes": ["The zone's boundary is listed only where a wave doubles the cell. The softest mode there has 68% of its kinetic energy on N and 32% on P. N moves furthest."]}, "run_times": {"this_property": ["r²SCAN single point, 29 runs (16 atoms, 72 k-points): 12 to 19 s each on 4 vCPUs (AMD EPYC), summing to 8.1 min.", "r²SCAN single point, 89 runs (32 atoms, 36 k-points): 8 to 19 s each on 16 vCPUs, summing to 17 min.", "r²SCAN DFPT permittivity and Born charges with their ground state (16 atoms, 50 k-points, further k-points of its own for the field's response): 13 s on 16 vCPUs (AMD EPYC).", "phonopy, phonon spectrum and thermal properties from given force constants (16 atoms): 20 s on 4 vCPUs (Intel Xeon).", "phonopy, phonon density of states from given force constants (16 atoms): 10 s on 4 vCPUs (Intel Xeon).", "phonopy, phonon dispersion from given force constants (16 atoms): 1 s on 4 vCPUs (Intel Xeon).", "Together these used 5.2 vCPU-hours."]}}